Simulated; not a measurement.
{"formula": "Mg3In2Ga2", "space_group": "C2/m", "property": "relaxed structure and formation energy", "method": {"name": "r²SCAN", "program": "dft", "known_error": "On alloys and other crystals with few anions or none in our tests, it missed measured formation enthalpies by 0.05 eV per atom and volumes by 1.5% on average. Its competing phases and elements may have used any of our builds. Put on one zero, their energies agreed within 0.13 meV per atom in nine of ten, but about one magnetic run in fifty ended in another state."}, "notes": ["A learned potential took the relaxation's first steps, and DFT finished it. No distortion of lower symmetry was looked for, except any that an order of spins or orbitals brings, so the crystal may be unstable against one.", "The hull is built from a list of measured and predicted phases of these elements, in the same method. Most of those were relaxed by a learned potential and then loosely by DFT, which in a few left the potential's cell as it was.", "The states at the Fermi level are averaged over about 0.1 eV.", "A label such as Mg1 counts that element's sites, in the structure's order.", "The formation energy is relative to hcp Mg, tetragonal In and α-Ga.", "Our list of phases has no other structure of this formula, so none was compared."], "values": {"formation_energy_eV_per_atom": -0.052, "energy_above_hull_meV_per_atom": 98, "cohesive_energy_eV_per_atom": 2.28, "band_gap_eV": 0.0, "states_at_fermi_level_per_eV_per_atom": 0.36, "unenhanced_sommerfeld_coefficient_mJ_per_K2_per_mol_of_atoms": 0.84, "density_g_per_cm3": 4.89, "volume_Å3_per_atom": 21.44, "magnetic_order": "none", "dimensions_of_bonding": 3, "is_polar": false, "nearest_neighbours_Å": {"Mg–Ga": 2.9, "In–Ga": 3.0}, "neighbours": {"Mg1": "4 Ga at 2.90 Å, 2 In at 3.04 Å and 6 Mg (2 at 3.18 and 4 at 3.25 Å) [cuboctahedron]", "Mg2": "3 Ga at 2.90 Å, 3 In (2 at 3.13 and 1 at 3.20 Å) and 6 Mg (2 at 3.18, 2 at 3.22 and 2 at 3.25 Å) [cuboctahedron]", "In": "4 Ga (2 at 3.00 and 2 at 3.17 Å), 4 Mg (1 at 3.04, 2 at 3.13 and 1 at 3.20 Å) and 3 In (2 at 3.18 and 1 at 3.47 Å)", "Ga": "5 Mg at 2.90 Å, 4 In (2 at 3.00 and 2 at 3.17 Å) and 2 Ga at 3.18 Å"}, "lowest_mixture_of_other_formulas": [{"formula": "MgInGa", "space_group": "F-43m", "share_of_atoms": 0.429, "formation_energy_eV_per_atom": -0.144, "structure_is_from": "Alexandria"}, {"formula": "MgGa", "space_group": "Cmcm", "share_of_atoms": 0.286, "formation_energy_eV_per_atom": -0.173, "structure_is_by_analogy": true}, {"formula": "MgIn", "space_group": "P4/mmm", "share_of_atoms": 0.286, "formation_energy_eV_per_atom": -0.136, "structure_is_from": "the Materials Project"}], "energy_above_that_mixture_meV_per_atom": 98}, "structure": {"cell": {"a": 13.518, "b": 3.177, "c": 7.306, "beta": 106.92}, "sites": [["Mg", "2a", 0, 0, 0], ["Mg", "4i", 0.2828, 0, 0.8347], ["In", "4i", 0.1111, 0, 0.4266], ["Ga", "4i", 0.4041, 0, 0.2341]], "relaxed_in": "r²SCAN", "before_relaxation": {"source": "a calculated one from the Alexandria database", "space_group": "C2/m", "cell": {"a": 13.43, "b": 3.38, "c": 7.18, "beta": 108.28}, "sites": [["Mg", "2a", 0, 0, 0], ["Mg", "4i", 0.281, 0, 0.8392], ["In", "4i", 0.1196, 0, 0.4302], ["Ga", "4i", 0.4122, 0, 0.2466]]}}, "notes_on_the_results": {"notes": ["No lower state came from starting with parallel or opposed spins."]}, "run_times": {"relaxation_and_ground_state": ["The learned potential PET-MAD, first guess at the structure, which DFT may not use (7 atoms): 9 s on 4 vCPUs (Intel Xeon).", "r²SCAN single point, 7 runs (7 atoms): from 12 s (240 k-points, light settings) to 39 s (225 k-points, spin-polarised, light settings) on 4 vCPUs (Intel Xeon), summing to 2.6 min.", "r²SCAN single point, 5 runs: from 6 s (7 atoms, 648 k-points) to 18 s (14 atoms, 135 k-points, spin-polarised, light settings) on 16 vCPUs, summing to 55 s.", "r²SCAN relaxation, 2 runs (7 atoms): 12 s (648 k-points, 7 steps) and 18 s (288 k-points, 11 steps) on 16 vCPUs (AMD EPYC).", "r²SCAN single point with band energies (7 atoms, 288 k-points, bands at 424 k-points): 21 s on 16 vCPUs (Intel Xeon).", "Together these used 39 vCPU-minutes."]}}